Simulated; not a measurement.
{"formula": "Ag2MgSnS4", "space_group": "P-42m", "property": "vacancy", "of": {"defect": "S vacancy", "charge": 0}, "method": {"name": "r²SCAN supercell, relaxed in a fixed cell", "program": "dft", "known_error": "In 25 pure metals the vacancy's energy was 0.3 eV from the measured one on average and up to 1.1 eV off, and five vacancies other than O's in compounds with a gap were 0.2 to 1.1 eV too low; no alloy or metallic compound was checked, and of magnetic compounds only two oxides, whose O vacancies were 0.3 and 0.9 eV too high."}, "notes": ["It is in a supercell of 64 atoms that repeats every 12.0 Å.", "In the compound the chemical potential of S is at most its element's, and wherever it is lower, the vacancy costs less by as much.", "Only the neutral defect was calculated, though in a crystal with a gap a charged one may cost less.", "The values leave out spin–orbit coupling.", "The remaining notes are on the crystal's structure and ground state.", "r²SCAN puts Cu's and Ag's filled d levels too high, so such a compound's gap is typically 0.6 to 1.1 eV too narrow, and can close."], "caution": "The crystal's structure or ground state is in some doubt; see the notes after the results.", "values": {"formation_energy_with_its_atom_put_in_its_element_eV": 1.87, "the_same_with_no_atom_moved_eV": 2.77, "element_as": "orthorhombic S₈ (space group Fddd)", "change_of_net_moment_muB": 0.0}, "structure": {"cell": {"a": 5.65, "c": 5.98}, "sites": [["Ag", "2e", 0.5, 0, 0], ["Mg", "1b", 0.5, 0.5, 0.5], ["Sn", "1c", 0, 0, 0.5], ["S", "4n", 0.2471, 0.2471, 0.2653]], "relaxed_in": "r²SCAN", "starting_structure": "a calculated one, made by putting other elements into a structure from the Materials Project or the Crystallography Open Database and relaxing it with the learned potential PET-OMat"}, "ground_state": {"method": "r²SCAN", "program": "dft", "energy_above_hull_meV_per_atom": 22, "magnetic_order": "none"}, "notes_on_the_results": {"notes": ["Relaxing moves the nearest atoms: 1 Sn by 0.51 Å inwards; 1 Mg by 0.49 Å outwards; 2 Ag by 0.71 Å inwards. The distances that shorten by 0.4 Å or more, to under 3.6 Å, are 1 Ag–Ag from 4.00 to 2.85 Å and 2 Ag–Sn from 4.11 to 2.93 Å.", "The crystal's gap in r²SCAN is 0.94 eV, and the vacancy leaves no level deep in it, and no free electrons or holes. Its filled levels lie in the valence band or near it, so any electrons that it frees lie that low, which doesn't rule out a deep donor.", "A learned potential (PET-OMat) gave DFT its first guess. It also pushed the atoms around this vacancy to look for other minima, and the lowest that it reached in that way led DFT to the form that counts. Such a search can miss a still lower one. Also relaxed: the same site from its first guess, 0.13 eV higher (its largest move is Ag's 0.50 Å and its shortest new contact is Ag–Ag at 3.50 Å).", "The remaining notes are on the crystal's structure and ground state.", "Another structure of this formula, one from Alexandria in space group I-4, lies 17 meV per atom below the crystal."]}, "run_times": {"this_property": ["The learned potential PET-OMat, relaxations of a supercell with a vacancy (63 atoms, 1 defect position): 55 s on 16 vCPUs (AMD EPYC).", "r²SCAN relaxation in a fixed cell, 4 runs (2×2×2 k-mesh): from 31 s (64 atoms, 5 steps) to 49 s (63 atoms, 8 steps) on 16 vCPUs (AMD EPYC), summing to 2.5 min.", "r²SCAN single point, 9 runs (63 atoms): from 23 s (2×2×2 k-mesh) to 77 s (45 k-points) on 16 vCPUs (AMD EPYC), summing to 6.5 min.", "r²SCAN single point, 2 runs (8 atoms): 8 s (64 k-points) and 15 s (360 k-points) on 4 vCPUs (AMD EPYC).", "Together these used 2.7 vCPU-hours.", "Its runs, timed or not, include those on the perfect crystal, but not any shared ones behind its element's energy."]}}